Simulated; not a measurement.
{"formula": "BaSc2O(BO3)2", "space_group": "R32", "property": "infrared spectrum", "method": {"name": "r²SCAN, from the harmonic vibrations at Γ and the Born charges", "program": "dft", "known_error": "In our tests of r²SCAN on 200 measured infrared and Raman lines of 41 crystals, half of the frequencies were within 1.6% and nine in ten within 7%, soft ones worst, but no intensity was compared with a measurement."}, "notes": ["By symmetry, the optical modes are 5A1, seen in Raman spectra alone; 6A2, seen in infrared spectra alone; and 11E, seen in both Raman and infrared spectra.", "Only a few kinds of bond are examined in naming a mode's motion, so it may also stretch others.", "The lines are at their harmonic, transverse frequencies. Stability away from Γ wasn't calculated. Intensities are areas, averaged over directions and for a mole of the formula as it's written. A relative one has the largest as 100, and is null where symmetry forbids the line. Brackets give the direction of the field that is absorbed. Only the main shares of the kinetic energy are given.", "The remaining notes are on the crystal's structure and ground state.", "The gap in r²SCAN is typically 20 to 30% too narrow, by our tests."], "caution": "Some of these results are doubtful; see the notes after them.", "values": {"infrared_active_lines": 17, "strongest_line_cm-1": 1231, "its_intensity_km_per_mol": 6524, "total_intensity_km_per_mol": 11786, "highest_polar_longitudinal_frequency_cm-1": 1357, "lines": [{"frequency_cm-1": 29, "symmetry": "E (⊥ c)", "relative_intensity": 0, "raman_active": true, "kinetic_energy": "O 71%, Sc 20%"}, {"frequency_cm-1": 103, "symmetry": "E (⊥ c)", "relative_intensity": 1, "raman_active": true, "kinetic_energy": "O 41%, Ba 33%, Sc 23%"}, {"frequency_cm-1": 104, "symmetry": "E (⊥ c)", "relative_intensity": 1, "raman_active": true, "kinetic_energy": "O 66%, Ba 22%"}, {"frequency_cm-1": 108, "symmetry": "A2 (∥ c)", "relative_intensity": 1, "raman_active": false, "kinetic_energy": "O 64%, Ba 31%"}, {"frequency_cm-1": 142, "symmetry": "A1", "relative_intensity": null, "raman_active": true, "kinetic_energy": "O 89%"}, {"frequency_cm-1": 174, "symmetry": "A2 (∥ c)", "relative_intensity": 0, "raman_active": false, "kinetic_energy": "O 41%, Ba 31%, Sc 28%"}, {"frequency_cm-1": 188, "symmetry": "E (⊥ c)", "relative_intensity": 0, "raman_active": true, "kinetic_energy": "O 82%, Sc 15%", "motion": "turns BO₃ groups"}, {"frequency_cm-1": 214, "symmetry": "E (⊥ c)", "relative_intensity": 0, "raman_active": true, "kinetic_energy": "O 85%"}, {"frequency_cm-1": 295, "symmetry": "A1", "relative_intensity": null, "raman_active": true, "kinetic_energy": "O 70%, Sc 20%"}, {"frequency_cm-1": 349, "symmetry": "A2 (∥ c)", "relative_intensity": 8, "raman_active": false, "kinetic_energy": "O 57%, Sc 33%"}, {"frequency_cm-1": 390, "symmetry": "E (⊥ c)", "relative_intensity": 25, "raman_active": true, "kinetic_energy": "O 54%, Sc 42%"}, {"frequency_cm-1": 395, "symmetry": "E (⊥ c)", "relative_intensity": 0, "raman_active": true, "kinetic_energy": "O 57%, Sc 40%"}, {"frequency_cm-1": 490, "symmetry": "A1", "relative_intensity": null, "raman_active": true, "kinetic_energy": "Sc 75%"}, {"frequency_cm-1": 639, "symmetry": "E (⊥ c)", "relative_intensity": 0, "raman_active": true, "kinetic_energy": "O 81%", "motion": "bends BO₃ groups"}, {"frequency_cm-1": 642, "symmetry": "E (⊥ c)", "relative_intensity": 6, "raman_active": true, "kinetic_energy": "O 81%", "motion": "bends BO₃ groups"}, {"frequency_cm-1": 723, "symmetry": "A2 (∥ c)", "relative_intensity": 9, "raman_active": false, "kinetic_energy": "B 77%, O 22%", "motion": "bends BO₃ groups"}, {"frequency_cm-1": 743, "symmetry": "A1", "relative_intensity": null, "raman_active": true, "kinetic_energy": "B 71%, O 28%", "motion": "bends BO₃ groups"}, {"frequency_cm-1": 838, "symmetry": "A2 (∥ c)", "relative_intensity": 22, "raman_active": false, "kinetic_energy": "O 85%", "motion": "stretches Sc–O"}, {"frequency_cm-1": 1001, "symmetry": "A2 (∥ c)", "relative_intensity": 0, "raman_active": false, "kinetic_energy": "O 100%", "motion": "stretches B–O symmetrically"}, {"frequency_cm-1": 1003, "symmetry": "A1", "relative_intensity": null, "raman_active": true, "kinetic_energy": "O 99%", "motion": "stretches B–O symmetrically"}, {"frequency_cm-1": 1231, "symmetry": "E (⊥ c)", "relative_intensity": 100, "raman_active": true, "kinetic_energy": "B 74%, O 26%", "motion": "stretches B–O antisymmetrically"}, {"frequency_cm-1": 1240, "symmetry": "E (⊥ c)", "relative_intensity": 4, "raman_active": true, "kinetic_energy": "B 75%, O 25%", "motion": "stretches B–O antisymmetrically"}]}, "structure": {"cell": {"a": 5.264, "c": 26.595}, "sites": [["Ba", "3a", 0, 0, 0], ["Sc", "6c", 0, 0, 0.4289], ["B", "6c", 0, 0, 0.27], ["O", "3b", 0, 0, 0.5], ["O", "18f", 0.0475, 0.441, 0.9379]], "relaxed_in": "r²SCAN", "starting_structure": "a calculated one from the Open Quantum Materials Database"}, "ground_state": {"method": "r²SCAN", "program": "dft", "energy_above_hull_meV_per_atom": 137, "magnetic_order": "none"}, "notes_on_the_results": {"notes": ["The Born charges, as means over directions and each element's atoms, are 2.61 for Ba, 3.30 for Sc, 2.29 for B and −1.97 for O. A line's dipole needn't follow from the mean Born charges, since their principal values run from 0.49 to 3.19 for B and from −4.58 to −0.94 for O.", "The lowest vibration at Γ, at 29 cm⁻¹, is too near zero to tell whether the crystal would distort."]}, "run_times": {"this_property": ["r²SCAN DFPT Γ-point phonons, permittivity and Born charges with their ground state (12 atoms, 49 k-points, further k-points of its own for the field's response): 34 s on 16 vCPUs (Intel Xeon)."]}}